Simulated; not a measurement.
{"formula": "Cs3Er2NpS6", "space_group": "C2/m", "property": "relaxed structure and formation energy", "method": {"name": "r²SCAN+rVV10", "program": "Our DFT code, and our DFT code for spin–orbit coupling", "known_error": "On compounds of Pa to Cm in our tests, with or without rVV10, it missed over 50 measured formation enthalpies by 0.07 to 0.08 eV per atom and 147 volumes by 2.2% on average."}, "notes": ["A learned potential took the relaxation's first steps, and DFT finished it. No distortion of lower symmetry was looked for, except any that an order of spins or orbitals brings, so the crystal may be unstable against one.", "The values with spin–orbit coupling rest on a further run, with no atom moved and the spins started along c. All the others leave it out. With Pa to Cm we haven't tested the coupling's effect on the formation energy against measurement, and it can differ much between functionals and between programs.", "The hull is built from a list of measured and predicted phases of these elements, in the same method. Most of those were relaxed by a learned potential and then loosely by DFT, which in a few left the potential's cell as it was.", "A label such as Cs1 counts that element's sites, in the structure's order.", "Our list of phases has no other structure of this formula, so none was compared.", "Er is calculated as trivalent, with its 4f electrons held in the core, so their moment and levels are left out. Its PAW file is pslibrary's, regenerated with an added f projector that was set by agreement with VASP.", "A partly filled 5f shell has several states in r²SCAN, and a calculation can end in one that is up to 0.1 eV per atom above the lowest, with another gap and another ranking of the magnetic orders.", "The moments on neptunium are the spins alone, without the orbital moment, which opposes the spin and is usually as large or larger. The real moments on neptunium, and their order, may be quite different, or they may vanish.", "Neptunium has no stable isotope, so this crystal is radioactive.", "With spin–orbit coupling a gap in r²SCAN+rVV10 is usually too narrow, so it needn't be nearer the real one than the gap without.", "r²SCAN+rVV10 can choose the wrong magnetic order, or give one to a crystal that really has none."], "values": {"formation_energy_eV_per_atom": -2.085, "energy_above_hull_meV_per_atom": 6, "band_gap_eV": 0.93, "gap_is_direct": false, "least_direct_gap_eV": 0.95, "density_g_per_cm3": 5.59, "volume_Å3_per_atom": 28.76, "magnetic_order_without_4f_moments": "antiferromagnetic", "kind_of_order_is_decided_in_this_method": true, "net_moment_without_4f_moments_μB_per_formula_unit": 0.0, "formation_energy_with_spin_orbit_eV_per_atom": -2.068, "band_gap_with_spin_orbit_eV": 0.7, "dimensions_of_bonding": 3, "is_polar": false, "nearest_neighbours_Å": {"Er–S": 2.74, "Np–S": 2.82, "Cs–S": 3.42}, "neighbours": {"Cs1": "6 S (2 at 3.42 and 4 at 3.49 Å)", "Cs2": "6 S (2 at 3.42, 2 at 3.48 and 2 at 3.49 Å)", "Er": "6 S at 2.74 Å [ErS₆ octahedron, angles 84 to 94°]", "Np": "6 S (2 at 2.82 and 4 at 2.83 Å) [NpS₆ octahedron, angles 84 to 96°]", "S1": "2 Er at 2.74 Å, 1 Np at 2.82 Å and 3 Cs (1 at 3.42 and 2 at 3.48 Å)", "S2": "2 Er at 2.74 Å, 1 Np at 2.83 Å and 3 Cs (1 at 3.42 and 2 at 3.49 Å)"}, "lowest_mixture_of_other_formulas": [{"formula": "CsErS2", "space_group": "P6_3/mmc", "share_of_atoms": 0.667, "formation_energy_eV_per_atom": -2.173, "structure_is_by_analogy": true}, {"formula": "CsNpS2", "space_group": "P6_3/mmc", "share_of_atoms": 0.333, "formation_energy_eV_per_atom": -1.926, "structure_is_from": "Alexandria"}], "energy_above_that_mixture_meV_per_atom": 6}, "structure": {"cell": {"a": 7.054, "b": 12.217, "c": 8.347, "beta": 106.36}, "sites": [["Cs", "2a", 0, 0, 0], ["Cs", "4g", 0, 0.3343, 0], ["Er", "4h", 0, 0.1667, 0.5], ["Np", "2d", 0, 0.5, 0.5], ["S", "4i", 0.2179, 0, 0.6821], ["S", "8j", 0.2323, 0.3286, 0.6826]], "relaxed_in": "r²SCAN+rVV10", "before_relaxation": {"source": "a calculated one from the Alexandria database", "space_group": "C2/m", "cell": {"a": 7.124, "b": 12.325, "c": 8.395, "beta": 106.38}, "sites": [["Cs", "2a", 0, 0, 0], ["Cs", "4g", 0, 0.333, 0], ["Er", "4h", 0, 0.166, 0.5], ["Np", "2d", 0, 0.5, 0.5], ["S", "4i", 0.2216, 0, 0.681], ["S", "8j", 0.2299, 0.3308, 0.6806]]}}, "notes_on_the_results": {"notes": ["Through its 6 S, Er shares edges with 3 Er and 3 Np. Through its 6 S, Np shares edges with 6 Er. That count leaves out Cs.", "The formation energy is relative to bcc Cs, hcp Er (with weak ferromagnetic 5d moments in r²SCAN+rVV10; another order or stacking of that metal may lie slightly lower), α-Np and orthorhombic S₈.", "Formation energies here have false steps from one lanthanide to the next. The energy above the hull mostly cancels these steps. These calculations overstate the lanthanides' contraction. In our r²SCAN tests against measured cells, insulators' volumes were typically 2% too large with Pr or Nd and 1 to 2% too small with Dy to Tm, against 0.5% too large with Y, La or Lu.", "Its gap is called direct or indirect in the zone of the magnetic cell, which is twice as large as the crystal's primitive cell and folds its bands. r²SCAN puts the filled 5f levels of neptunium too high and the empty ones too low, so the real gap may be much wider than r²SCAN's.", "The earlier builds can't add it with PAW files that hold 4f electrons in the core. The runs started from the ground state's moments, but not from its filling of the f orbitals, and may have ended in another. The two runs' gaps are 0.73 eV with the coupling and 0.96 eV without it, and the gap that is given adds that change to the ground state's own. The run with the coupling was started afresh, and also from the state without it. The starts ended within 0.1 meV per atom of each other, and the first is given. The spins' common axis was held where it started, and another may be lower in energy."]}, "run_times": {"relaxation_and_ground_state": ["The learned potential PET-OMat, first guess at the structure, which DFT may not use (12 atoms): 9 s on 4 vCPUs (AMD EPYC).", "Our DFT code, r²SCAN+rVV10 single point (12 atoms, 30 k-points, spin-polarised): 4.1 min on 4 vCPUs (AMD EPYC).", "Our DFT code, r²SCAN+rVV10 single point, 10 runs (spin-polarised): from 12 s (12 atoms, 63 k-points, light settings) to 14 min (24 atoms, 64 k-points) on 16 vCPUs, summing to 22 min.", "Our DFT code, r²SCAN+rVV10 relaxation, with its SCF unconverged, 2 runs (spin-polarised): 97 s (24 atoms, 32 k-points) and 2.3 min (12 atoms, 63 k-points) on 16 vCPUs.", "Our DFT code, r²SCAN+rVV10 relaxation, 3 runs (12 atoms, spin-polarised, 5 steps): from 2.5 min (108 k-points) to 5.5 min (63 k-points) on 16 vCPUs (Intel Xeon), summing to 11 min.", "Our DFT code, r²SCAN+rVV10 relaxation (24 atoms, 32 k-points, spin-polarised, 2 steps): 3.9 min on 32 vCPUs (AMD EPYC).", "Our DFT code, r²SCAN+rVV10 single point with band energies, 2 runs (24 atoms, 64 k-points, spin-polarised): 6.8 min (bands at 94 k-points) and 7.2 min (bands at 31 k-points) on 16 vCPUs (AMD EPYC).", "Our DFT code, r²SCAN+rVV10 single point with band energies (24 atoms, 20 k-points, bands at 13 k-points, spin-polarised): 60 s on 16 vCPUs (Intel Xeon).", "Our DFT code, r²SCAN+rVV10+SOC single point with band energies, 2 runs (24 atoms, 20 k-points, bands at 13 k-points, with a search for the band edges over many further k-points): 1.9 min (after an SCF without the coupling) and 2.7 min on 16 vCPUs (Intel Xeon).", "Together these used 18 vCPU-hours."]}}